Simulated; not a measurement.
{"formula": "Er3Pt", "space_group": "Pnma", "property": "magnetic ground state among collinear orders", "method": {"name": "r²SCAN", "program": "our DFT code", "known_error": "On metals with no moment on V to Ni or in an f shell in our tests, it told rightly whether a magnet has a net moment or is an antiferromagnet in 4 of 7, gave moments to 7 of 18 that have no magnetic order, and made weak magnets' moments several times too large. Its competing phases and elements may have used one too. Put on one zero, their energies agreed within 0.13 meV per atom in nine of ten, but about one magnetic run in fifty ended in another state."}, "notes": ["The moments are spins alone, and a site's is that within a sphere whose radius is about 0.4 of its atom's shortest bond.", "A label such as Er1 counts that element's sites, in the structure's order.", "The values with spin–orbit coupling rest on a further run, with no atom moved and the spins started along c. All the others leave it out. That run, and the one without it on the same k-points, are VASP's in r²SCAN, since our DFT code can't add it with our PAW files that hold 4f electrons in the core. VASP's hold them there too.", "The polarisation is averaged over about 0.1 eV.", "Er is calculated as trivalent, with its 4f electrons held in the core, so their moment and levels are left out. Its PAW file is pslibrary's, regenerated with an added f projector that was set by agreement with VASP.", "The ground state's values with spin–orbit coupling are our DFT code's without it, plus the changes that VASP finds in r²SCAN, since our DFT code can't add it with our PAW files that hold 4f electrons in the core."], "caution": "Some of these results are doubtful; see the notes after them.", "values": {"magnetic_order_without_4f_moments": "ferromagnetic", "kind_of_order_is_decided_in_this_method": false, "net_moment_without_4f_moments_μB_per_formula_unit": 0.42, "magnetisation_without_4f_moments_T": 0.047, "site_moments_without_4f_moments_μB": {"Er1": 0.04, "Er2": 0.04}, "spin_polarisation_at_fermi_level_percent_without_4f_moments": 17, "with_spin_orbit": {"net_spin_moment_without_4f_moments_μB_per_formula_unit": 0.45}, "without_it_on_the_same_k_points": {"net_spin_moment_without_4f_moments_μB_per_formula_unit": 0.42}, "list_of_orders": [{"order": "parallel spins", "energy_meV_per_magnetic_atom": 0}, {"order": "no moments", "energy_meV_per_magnetic_atom": 4.0}]}, "structure": {"cell": {"a": 6.964, "b": 9.492, "c": 6.385}, "sites": [["Er", "4c", 0.0266, 0.25, 0.1316], ["Er", "8d", 0.176, 0.0618, 0.6808], ["Pt", "4c", 0.3856, 0.25, 0.95]], "relaxed_in": "r²SCAN", "starting_structure": "a calculated one from the Materials Project"}, "ground_state": {"method": "r²SCAN", "program": "our DFT code", "energy_above_hull_meV_per_atom": 6}, "notes_on_the_results": {"notes": ["By their coarse meshes of k-points, the list's energies can be several meV off.", "Its only moments lie outside the 4f shells of Er. The real crystal's order would be set by the 4f moments, which are left out.", "The magnetic order is undecided, since the lowest states are too close to rank with confidence. One of them has no moments, and the values are for another. DFT often gives a metal weak moments, outside its 4f shells, that the real one lacks, so this one's may not be real.", "This is the lowest state found from ten collinear starts. The list's distances and energies, per Er or Pt atom, are from rougher runs with fewer k-points, on the structure relaxed from parallel spins. With the two compared states relaxed and with the full k-points, the best other state lies 3.3 meV per Er or Pt atom higher.", "Its lanthanide's own metal may have a lower magnetic order or stacking than we have counted, which could raise the energy above the hull slightly."]}}